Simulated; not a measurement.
{"formula": "BaIrGe2", "space_group": "Cmcm", "property": "relaxed structure and formation energy", "method": {"name": "r²SCAN", "program": "dft", "known_error": "On alloys and other crystals with few anions or none in our tests, it missed measured formation enthalpies by 0.05 eV per atom and volumes by 1.5% on average. Its competing phases and elements may have used any of our builds. Put on one zero, their energies agreed within 0.13 meV per atom in nine of ten, but about one magnetic run in fifty ended in another state."}, "notes": ["A learned potential took the relaxation's first steps, and DFT finished it. No distortion of lower symmetry was looked for, except any that an order of spins or orbitals brings, so the crystal may be unstable against one.", "The values with spin–orbit coupling rest on a further run, with no atom moved. All the others leave it out.", "The hull is built from a list of measured and predicted phases of these elements, in the same method. Most of those were relaxed by a learned potential and then loosely by DFT, which in a few left the potential's cell as it was.", "In our tests the cohesive energies of 22 transition metals missed by 0.4 eV per atom on average, and a compound carries its elements' errors in proportion.", "The states at the Fermi level are averaged over about 0.1 eV.", "The formation energy is relative to bcc Ba, fcc Ir and diamond Ge.", "Our list of phases has no other structure of this formula, so none was compared."], "values": {"formation_energy_eV_per_atom": -0.613, "energy_above_hull_meV_per_atom": 62, "cohesive_energy_eV_per_atom": 4.84, "band_gap_eV": 0.0, "states_at_fermi_level_per_eV_per_atom": 0.39, "unenhanced_sommerfeld_coefficient_mJ_per_K2_per_mol_of_atoms": 0.92, "density_g_per_cm3": 8.6, "volume_Å3_per_atom": 22.93, "magnetic_order": "none", "formation_energy_with_spin_orbit_eV_per_atom": -0.606, "band_gap_with_spin_orbit_eV": 0.0, "states_at_fermi_level_with_spin_orbit_per_eV_per_atom": 0.41, "dimensions_of_bonding": 3, "is_polar": false, "nearest_neighbours_Å": {"Ir–Ge": 2.55, "Ba–Ge": 3.33}, "neighbours": {"Ba": "10 Ge (4 at 3.33, 2 at 3.66 and 4 at 3.80 Å), 3 Ir (1 at 3.39 and 2 at 3.52 Å) and 4 Ba (2 at 3.82 and 2 at 4.12 Å) [2 more Ir at 4.10 Å]", "Ir": "6 Ge at 2.55 Å and 3 Ba (1 at 3.39 and 2 at 3.52 Å)", "Ge": "3 Ir at 2.55 Å, 3 Ge (1 at 2.82 and 2 at 2.89 Å) and 5 Ba (2 at 3.33, 1 at 3.66 and 2 at 3.80 Å)"}, "lowest_mixture_of_other_formulas": [{"formula": "BaIr2Ge2", "space_group": "P2_1/c", "share_of_atoms": 0.625, "formation_energy_eV_per_atom": -0.701, "structure_is_by_analogy": true}, {"formula": "BaGe2", "space_group": "Pnma", "share_of_atoms": 0.375, "formation_energy_eV_per_atom": -0.631, "structure_is_from": "the Materials Project"}], "energy_above_that_mixture_meV_per_atom": 62}, "structure": {"cell": {"a": 4.115, "b": 12.499, "c": 7.131}, "sites": [["Ba", "4c", 0, 0.055, 0.25], ["Ir", "4c", 0, 0.7834, 0.25], ["Ge", "8f", 0, 0.3254, 0.0522]], "relaxed_in": "r²SCAN", "before_relaxation": {"source": "a calculated one from the Alexandria database", "space_group": "Cmcm", "cell": {"a": 4.153, "b": 12.522, "c": 7.227}, "sites": [["Ba", "4c", 0, 0.0562, 0.25], ["Ir", "4c", 0, 0.7834, 0.25], ["Ge", "8f", 0, 0.3263, 0.0525]]}}, "notes_on_the_results": {"notes": ["The relaxed crystal is itself among the listed phases, one from Alexandria.", "No lower state came from starting with parallel or opposed spins."]}, "run_times": {"relaxation_and_ground_state": ["The learned potential PET-MAD, first guess at the structure, which DFT may not use (8 atoms): 11 s on 4 vCPUs (AMD EPYC).", "r²SCAN single point, 6 runs (8 atoms): from 11 s (48 k-points, spin-polarised) to 23 s (192 k-points, spin-polarised, light settings) on 4 vCPUs (AMD EPYC), summing to 1.7 min.", "r²SCAN single point, 4 runs (16 atoms, 96 k-points, spin-polarised, light settings): 10 to 15 s each on 16 vCPUs (AMD EPYC), summing to 50 s.", "r²SCAN relaxation, 2 runs (8 atoms): 9 s (225 k-points, 5 steps) and 10 s (480 k-points, 4 steps) on 16 vCPUs (AMD EPYC).", "r²SCAN single point with band energies (8 atoms, 240 k-points, bands at 208 k-points): 10 s on 16 vCPUs (AMD EPYC).", "r²SCAN single point with density of states (8 atoms, 96 k-points, 768-point k-mesh for the density of states): 22 s on 4 vCPUs (AMD EPYC).", "r²SCAN+SOC single point with density of states (8 atoms, 96 k-points, 768-point k-mesh for the density of states): 29 s on 16 vCPUs (AMD EPYC).", "Together these used 38 vCPU-minutes."]}}